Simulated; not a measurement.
{"formula": "YbPdF4", "space_group": "I4/mcm", "property": "Bader charges", "method": {"name": "r²SCAN, with Bader's analysis of the density", "program": "our DFT code", "known_error": "In our tests on over 100 crystals, our DFT code's and VASP's mean charges of an element differed by 0.01 e in the median, and by about 0.3 e at most, in perchlorates, where our DFT code's match a calculation with all the electrons."}, "notes": ["A Bader charge is not an oxidation state: in a salt it's usually smaller, and in an alloy it also counts how the atoms share the space.", "Our own script averages the atoms' charges, and gives any maximum of the density on a bond between two like atoms of a non-metal or metalloid to those atoms.", "The values leave out spin–orbit coupling.", "The remaining notes are on the crystal's structure and ground state.", "r²SCAN binds trivalent Yb too weakly, by about 0.6 eV for each Yb atom beyond its usual error, and divalent YbCl₂ by 0.4, in our tests against measurement. It also puts Yb's filled 4f levels too high, which narrows the gap of a compound of divalent Yb or closes it.", "Beside the open 4f shell of trivalent Ce, Eu or Yb, the gap in r²SCAN usually opens at the 4f levels, and was 4 to 8 times too narrow in our tests on five oxides.", "r²SCAN can choose the wrong magnetic order, or give one to a crystal that really has none."], "caution": "The crystal's structure or ground state is in some doubt; see the notes after the results.", "values": {"mean_charges_e": {"Yb": 2.24, "Pd": 0.88, "F": -0.78}, "mean_basin_volumes_Å3": {"Yb": 12.0, "Pd": 19.9, "F": 12.5}}, "structure": {"cell": {"a": 5.32, "c": 11.564}, "sites": [["Yb", "4a", 0, 0, 0.25], ["Pd", "4d", 0, 0.5, 0], ["F", "16l", 0.1891, 0.6891, 0.147]], "relaxed_in": "r²SCAN", "starting_structure": "a calculated one from the Open Quantum Materials Database"}, "ground_state": {"method": "r²SCAN", "program": "our DFT code", "energy_above_hull_meV_per_atom": 132, "magnetic_order": "antiferromagnetic", "kind_of_order_is_decided_in_this_method": false}, "notes_on_the_results": {"notes": ["The remaining notes are on the crystal's structure and ground state.", "The magnetic order is undecided, since the lowest states are too close to rank with confidence.", "The ground state's band edges weren't searched for again with spin–orbit coupling, so its gap with that may be too wide."]}, "run_times": {"this_property": ["Our DFT code, r²SCAN single point with Bader charges (24 atoms, 300 k-points, spin-polarised): 4.2 min on 16 vCPUs (Intel Xeon)."]}}